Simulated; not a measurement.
{"material": "amorphous Si₀.₆Ti₀.₄O₂ on GaN", "family": "amorphous insulators on GaN and silicon carbide", "design": {"channel": "GaN", "host": "Si", "guest": "Ti", "share": 0.4, "nitrogen": 0}, "what": "one periodic stack of amorphous Si₀.₆Ti₀.₄O₂ and GaN(0001), with two interfaces", "formula": "Ga120Ti16H18N120O89Si24", "method": "Quenched from the melt with the learned potential PET-MAD, and partly relaxed in r²SCAN with the channel's inner planes held. The barriers use this stack's line-up, HSE06 edges for the channel, and dielectric-dependent PBE0 edges for the vibrating glass. The channel is two mirrored halves, whose backs are capped with hydrogen and face each other across a gap.", "check_against_measurements": {"summary": "Barriers for holes were compared with 18 photoemission values from three groups, mostly of simple oxides on GaN. A change of insulator within one group's values was 0.63 eV off, against 1.03 eV for predicting no change, but among the metal oxides alone it was hardly better than predicting no change. Barriers for electrons failed the same check (1.6 eV off, no better than no change), and oxynitrides, the interface's own dipole and the other properties are unchecked.", "properties": {"barrier for holes": {"bar": "missed, with an error in a change of 0.63 eV, where 0.5 was allowed and predicting no change gives 1.03", "least_change_taken_as_resolved": "0.65 eV"}}, "failed": {"barrier for electrons": "an error in a change of 1.63 eV, against a bar of 0.50 and 1.60 for predicting no change"}}, "known_limit": "Against 12 measured cases on GaN and SiC, ten of this method's conduction edges were within about 0.8 eV, as often high as low. MgO's was about 3 eV too low, and that of an oxide of Al and Ti 1.5 eV too high. So a change in the barrier for electrons between insulators was no better than predicting none.", "caveats": ["By our own rule, a cell is partly crystallised if its cations' strongest Bragg peak is over half a perfect crystal's. Glassy ones have 0.15 to 0.4 of it, and some lie between.", "The hybrid's gaps of these glasses can miss those of real films by about 2 eV either way. Silica's is 9.9 eV against a measured 8.9 (Afanas'ev and Stesmans, 2000), and MgO's barriers on GaN are 2.3 eV for holes and 0.1 for electrons, against a measured 1.2 and 2.8 (Supardan and colleagues, 2019)."], "against_photoemission": "This very pair wasn't compared. In the check's SiO₂ on GaN, the barrier for holes is within 0.1 eV of the median of 2 series of measurements (whose values span 1.2 eV). This design may miss by another amount.", "quench_ps": 13.8, "partly_crystallised": false, "strongest_bragg_peak_of_the_cations": 0.242, "barriers_ev": {"electrons": 2.071, "holes": 1.84}, "r2scan_gap_at_one_k_point_ev": 2.225, "largest_force_left_ev_angstrom": 0.063, "structure_from_learned_potential": {"lattice_angstrom": [[9.567, 5.524, 0.0], [-9.567, 5.524, 0.0], [0.0, 0.0, 47.825]], "sites_fractional": [["Ga", 0.9988, 0.4976, 0.5875], ["Ga", 0.1671, 0.8317, 0.5859], ["Ga", 0.9966, 0.9944, 0.5864], ["Ga", 0.1694, 0.3377, 0.5869], ["Ga", 0.3353, 0.6643, 0.5841], ["Ga", 0.3386, 0.1654, 0.5857], ["Ga", 0.502, 0.4987, 0.5858], ["Ga", 0.6716, 0.8349, 0.5851], ["Ga", 0.5005, 0.9992, 0.5835], ["Ga", 0.6687, 0.334, 0.587], ["Ga", 0.8359, 0.6628, 0.5885], ["Ga", 0.8359, 0.166, 0.5885], ["N", 0.1682, 0.6641, 0.5737], ["N", 0.3341, 0.9967, 0.5711], ["N", 0.1674, 0.1657, 0.5752], ["N", 0.3362, 0.5003, 0.5714], ["N", 0.5032, 0.8323, 0.5727], ["N", 0.5027, 0.3335, 0.5728], ["N", 0.6705, 0.6681, 0.5742], ["N", 0.8333, 0.0008, 0.5721], ["N", 0.6689, 0.1652, 0.574], ["N", 0.8347, 0.499, 0.572], ["N", 0.0, 0.8299, 0.5733], ["N", 0.9996, 0.3311, 0.5739], ["Ga", 0.1659, 0.6658, 0.5325], ["Ga", 0.3329, 0.9994, 0.5314], ["Ga", 0.1666, 0.1667, 0.5332], ["Ga", 0.3336, 0.4996, 0.5316], ["Ga", 0.5007, 0.8331, 0.5317], ["Ga", 0.5011, 0.3335, 0.5324], ["Ga", 0.6679, 0.6666, 0.5328], ["Ga", 0.8334, 0.0009, 0.5321], ["Ga", 0.6682, 0.1677, 0.5328], ["Ga", 0.8336, 0.5002, 0.5325], ["Ga", 0.9993, 0.8321, 0.5327], ["Ga", 0.9996, 0.3331, 0.5331], ["N", 0.0, 0.5, 0.519], ["N", 0.1667, 0.8333, 0.519], ["N", 0.0, 0.0, 0.519], ["N", 0.1667, 0.3333, 0.519], ["N", 0.3333, 0.6667, 0.519], ["N", 0.3333, 0.1667, 0.519], ["N", 0.5, 0.5, 0.519], ["N", 0.6667, 0.8333, 0.519], ["N", 0.5, 0.0, 0.519], ["N", 0.6667, 0.3333, 0.519], ["N", 0.8333, 0.6667, 0.519], ["N", 0.8333, 0.1667, 0.519], ["Ga", 0.0, 0.5, 0.4781], ["Ga", 0.1667, 0.8333, 0.4781], ["Ga", 0.0, 0.0, 0.4781], ["Ga", 0.1667, 0.3333, 0.4781], ["Ga", 0.3333, 0.6667, 0.4781], ["Ga", 0.3333, 0.1667, 0.4781], ["Ga", 0.5, 0.5, 0.4781], ["Ga", 0.6667, 0.8333, 0.4781], ["Ga", 0.5, 0.0, 0.4781], ["Ga", 0.6667, 0.3333, 0.4781], ["Ga", 0.8333, 0.6667, 0.4781], ["Ga", 0.8333, 0.1667, 0.4781], ["N", 0.1667, 0.6667, 0.4647], ["N", 0.3333, 1.0, 0.4647], ["N", 0.1667, 0.1667, 0.4647], ["N", 0.3333, 0.5, 0.4647], ["N", 0.5, 0.8333, 0.4647], ["N", 0.5, 0.3333, 0.4647], ["N", 0.6667, 0.6667, 0.4647], ["N", 0.8333, 1.0, 0.4647], ["N", 0.6667, 0.1667, 0.4647], ["N", 0.8333, 0.5, 0.4647], ["N", 0.0, 0.8333, 0.4647], ["N", 1.0, 0.3333, 0.4647], ["Ga", 0.1667, 0.6667, 0.4238], ["Ga", 0.3333, 1.0, 0.4238], ["Ga", 0.1667, 0.1667, 0.4238], ["Ga", 0.3333, 0.5, 0.4238], ["Ga", 0.5, 0.8333, 0.4238], ["Ga", 0.5, 0.3333, 0.4238], ["Ga", 0.6667, 0.6667, 0.4238], ["Ga", 0.8333, 1.0, 0.4238], ["Ga", 0.6667, 0.1667, 0.4238], ["Ga", 0.8333, 0.5, 0.4238], ["Ga", 0.0, 0.8333, 0.4238], ["Ga", 1.0, 0.3333, 0.4238], ["N", 0.0, 0.5, 0.4104], ["N", 0.1667, 0.8333, 0.4104], ["N", 0.0, 0.0, 0.4104], ["N", 0.1667, 0.3333, 0.4104], ["N", 0.3333, 0.6667, 0.4104], ["N", 0.3333, 0.1667, 0.4104], ["N", 0.5, 0.5, 0.4104], ["N", 0.6667, 0.8333, 0.4104], ["N", 0.5, 0.0, 0.4104], ["N", 0.6667, 0.3333, 0.4104], ["N", 0.8333, 0.6667, 0.4104], ["N", 0.8333, 0.1667, 0.4104], ["Ga", 0.0, 0.5, 0.3695], ["Ga", 0.1667, 0.8333, 0.3695], ["Ga", 0.0, 0.0, 0.3695], ["Ga", 0.1667, 0.3333, 0.3695], ["Ga", 0.3333, 0.6667, 0.3695], ["Ga", 0.3333, 0.1667, 0.3695], ["Ga", 0.5, 0.5, 0.3695], ["Ga", 0.6667, 0.8333, 0.3695], ["Ga", 0.5, 0.0, 0.3695], ["Ga", 0.6667, 0.3333, 0.3695], ["Ga", 0.8333, 0.6667, 0.3695], ["Ga", 0.8333, 0.1667, 0.3695], ["N", 0.1667, 0.6667, 0.3561], ["N", 0.3333, 1.0, 0.3561], ["N", 0.1667, 0.1667, 0.3561], ["N", 0.3333, 0.5, 0.3561], ["N", 0.5, 0.8333, 0.3561], ["N", 0.5, 0.3333, 0.3561], ["N", 0.6667, 0.6667, 0.3561], ["N", 0.8333, 1.0, 0.3561], ["N", 0.6667, 0.1667, 0.3561], ["N", 0.8333, 0.5, 0.3561], ["N", 0.0, 0.8333, 0.3561], ["N", 1.0, 0.3333, 0.3561], ["H", 0.3333, 1.0, 0.3347], ["H", 0.1667, 0.1667, 0.3347], ["H", 0.3333, 0.5, 0.3347], ["H", 0.5, 0.8333, 0.3347], ["H", 0.6667, 0.6667, 0.3347], ["H", 0.6667, 0.1667, 0.3347], ["H", 0.8333, 0.5, 0.3347], ["H", 0.0, 0.8333, 0.3347], ["H", 1.0, 0.3333, 0.3347], ["Ga", 0.0048, 0.4988, 0.001], ["Ga", 0.1628, 0.8307, 0.9973], ["Ga", 0.001, 0.0092, 0.0002], ["Ga", 0.1725, 0.3401, 0.0028], ["Ga", 0.3337, 0.6729, 0.9995], ["Ga", 0.3272, 0.1593, 0.002], ["Ga", 0.4999, 0.5029, 0.9987], ["Ga", 0.6691, 0.8324, 0.0009], ["Ga", 0.5004, 0.0017, 0.9964], ["Ga", 0.6655, 0.3331, 0.0062], ["Ga", 0.8344, 0.6654, 0.0021], ["Ga", 0.8347, 0.1673, 0.9983], ["N", 0.165, 0.6695, 0.0141], ["N", 0.3323, 0.993, 0.0124], ["N", 0.1647, 0.1676, 0.0157], ["N", 0.34, 0.5102, 0.0139], ["N", 0.5046, 0.8394, 0.0121], ["N", 0.4964, 0.3318, 0.0126], ["N", 0.668, 0.6646, 0.0147], ["N", 0.8337, 0.0022, 0.0134], ["N", 0.6672, 0.1664, 0.0126], ["N", 0.8353, 0.4978, 0.0141], ["N", 0.0006, 0.8396, 0.0118], ["N", 0.9993, 0.3302, 0.0139], ["Ga", 0.1671, 0.6678, 0.0542], ["Ga", 0.3332, 0.9975, 0.0535], ["Ga", 0.1657, 0.1663, 0.0554], ["Ga", 0.3349, 0.5024, 0.0544], ["Ga", 0.5004, 0.8343, 0.0534], ["Ga", 0.498, 0.3336, 0.0547], ["Ga", 0.6664, 0.6664, 0.0547], ["Ga", 0.8339, 0.0005, 0.0542], ["Ga", 0.6666, 0.1642, 0.0542], ["Ga", 0.8352, 0.5007, 0.0553], ["Ga", 0.0016, 0.8354, 0.0537], ["Ga", 0.9995, 0.3323, 0.0544], ["N", 0.0, 0.5, 0.0677], ["N", 0.1667, 0.8333, 0.0677], ["N", 0.0, 0.0, 0.0677], ["N", 0.1667, 0.3333, 0.0677], ["N", 0.3333, 0.6667, 0.0677], ["N", 0.3333, 0.1667, 0.0677], ["N", 0.5, 0.5, 0.0677], ["N", 0.6667, 0.8333, 0.0677], ["N", 0.5, 0.0, 0.0677], ["N", 0.6667, 0.3333, 0.0677], ["N", 0.8333, 0.6667, 0.0677], ["N", 0.8333, 0.1667, 0.0677], ["Ga", 0.0, 0.5, 0.1086], ["Ga", 0.1667, 0.8333, 0.1086], ["Ga", 0.0, 0.0, 0.1086], ["Ga", 0.1667, 0.3333, 0.1086], ["Ga", 0.3333, 0.6667, 0.1086], ["Ga", 0.3333, 0.1667, 0.1086], ["Ga", 0.5, 0.5, 0.1086], ["Ga", 0.6667, 0.8333, 0.1086], ["Ga", 0.5, 0.0, 0.1086], ["Ga", 0.6667, 0.3333, 0.1086], ["Ga", 0.8333, 0.6667, 0.1086], ["Ga", 0.8333, 0.1667, 0.1086], ["N", 0.1667, 0.6667, 0.122], ["N", 0.3333, 1.0, 0.122], ["N", 0.1667, 0.1667, 0.122], ["N", 0.3333, 0.5, 0.122], ["N", 0.5, 0.8333, 0.122], ["N", 0.5, 0.3333, 0.122], ["N", 0.6667, 0.6667, 0.122], ["N", 0.8333, 1.0, 0.122], ["N", 0.6667, 0.1667, 0.122], ["N", 0.8333, 0.5, 0.122], ["N", 0.0, 0.8333, 0.122], ["N", 1.0, 0.3333, 0.122], ["Ga", 0.1667, 0.6667, 0.1629], ["Ga", 0.3333, 1.0, 0.1629], ["Ga", 0.1667, 0.1667, 0.1629], ["Ga", 0.3333, 0.5, 0.1629], ["Ga", 0.5, 0.8333, 0.1629], ["Ga", 0.5, 0.3333, 0.1629], ["Ga", 0.6667, 0.6667, 0.1629], ["Ga", 0.8333, 1.0, 0.1629], ["Ga", 0.6667, 0.1667, 0.1629], ["Ga", 0.8333, 0.5, 0.1629], ["Ga", 0.0, 0.8333, 0.1629], ["Ga", 1.0, 0.3333, 0.1629], ["N", 0.0, 0.5, 0.1763], ["N", 0.1667, 0.8333, 0.1763], ["N", 0.0, 0.0, 0.1763], ["N", 0.1667, 0.3333, 0.1763], ["N", 0.3333, 0.6667, 0.1763], ["N", 0.3333, 0.1667, 0.1763], ["N", 0.5, 0.5, 0.1763], ["N", 0.6667, 0.8333, 0.1763], ["N", 0.5, 0.0, 0.1763], ["N", 0.6667, 0.3333, 0.1763], ["N", 0.8333, 0.6667, 0.1763], ["N", 0.8333, 0.1667, 0.1763], ["Ga", 0.0, 0.5, 0.2172], ["Ga", 0.1667, 0.8333, 0.2172], ["Ga", 0.0, 0.0, 0.2172], ["Ga", 0.1667, 0.3333, 0.2172], ["Ga", 0.3333, 0.6667, 0.2172], ["Ga", 0.3333, 0.1667, 0.2172], ["Ga", 0.5, 0.5, 0.2172], ["Ga", 0.6667, 0.8333, 0.2172], ["Ga", 0.5, 0.0, 0.2172], ["Ga", 0.6667, 0.3333, 0.2172], ["Ga", 0.8333, 0.6667, 0.2172], ["Ga", 0.8333, 0.1667, 0.2172], ["N", 0.1667, 0.6667, 0.2306], ["N", 0.3333, 1.0, 0.2306], ["N", 0.1667, 0.1667, 0.2306], ["N", 0.3333, 0.5, 0.2306], ["N", 0.5, 0.8333, 0.2306], ["N", 0.5, 0.3333, 0.2306], ["N", 0.6667, 0.6667, 0.2306], ["N", 0.8333, 1.0, 0.2306], ["N", 0.6667, 0.1667, 0.2306], ["N", 0.8333, 0.5, 0.2306], ["N", 0.0, 0.8333, 0.2306], ["N", 1.0, 0.3333, 0.2306], ["H", 0.3333, 1.0, 0.2519], ["H", 0.1667, 0.1667, 0.2519], ["H", 0.3333, 0.5, 0.2519], ["H", 0.5, 0.8333, 0.2519], ["H", 0.6667, 0.6667, 0.2519], ["H", 0.6667, 0.1667, 0.2519], ["H", 0.8333, 0.5, 0.2519], ["H", 0.0, 0.8333, 0.2519], ["H", 1.0, 0.3333, 0.2519], ["Ti", 0.3866, 0.3365, 0.7515], ["O", 0.483, 0.8319, 0.6712], ["Si", 0.3317, 0.9981, 0.8802], ["O", 0.112, 0.4267, 0.769], ["O", 0.2146, 0.1897, 0.7603], ["Ti", 0.6937, 0.8077, 0.7345], ["O", 0.3857, 0.6775, 0.6248], ["Ti", 0.8228, 0.4766, 0.8013], ["O", 0.8734, 0.5701, 0.7187], ["O", 0.0044, 0.6286, 0.9183], ["O", 0.0334, 0.4903, 0.9639], ["Ti", 0.3952, 0.013, 0.7476], ["O", 0.0602, 0.8659, 0.8251], ["O", 0.2619, 0.1125, 0.9666], ["O", 0.4768, 0.0722, 0.8627], ["Si", 0.6419, 0.9289, 0.8412], ["O", 0.6401, 0.6784, 0.9074], ["O", 0.5537, 0.4449, 0.7275], ["O", 0.348, 0.5072, 0.6693], ["O", 0.3021, 0.128, 0.882], ["O", 0.6348, 0.1215, 0.9072], ["O", 0.0283, 0.0558, 0.7202], ["Ti", 0.1758, 0.453, 0.7334], ["O", 0.0173, 0.0828, 0.9581], ["Si", 0.9097, 0.1204, 0.9375], ["O", 0.3646, 0.9559, 0.9111], ["O", 0.8684, 0.9965, 0.6717], ["O", 0.3427, 0.0023, 0.6677], ["Ti", 0.7446, 0.046, 0.7771], ["O", 0.5748, 0.8829, 0.7322], ["Si", 0.8316, 0.4873, 0.6355], ["Ti", 0.4373, 0.7799, 0.7089], ["Ti", 0.87, 0.4923, 0.8848], ["O", 0.9587, 0.874, 0.8735], ["O", 0.4686, 0.9531, 0.6243], ["O", 0.6123, 0.1013, 0.7602], ["Si", 0.6395, 0.1577, 0.8735], ["O", 0.2431, 0.0238, 0.7267], ["O", 0.4744, 0.4957, 0.6231], ["Ti", 0.6962, 0.6769, 0.9458], ["O", 0.6278, 0.6898, 0.7632], ["O", 0.7582, 0.3788, 0.7689], ["O", 0.6928, 0.9443, 0.8086], ["O", 0.4576, 0.4045, 0.8973], ["Si", 0.838, 0.997, 0.6384], ["Ti", 0.1063, 0.8115, 0.7936], ["O", 0.2147, 0.7412, 0.8123], ["O", 0.8364, 0.6335, 0.9637], ["O", 0.5432, 0.6777, 0.707], ["O", 0.6679, 0.2832, 0.7173], ["O", 0.7204, 0.3262, 0.8696], ["O", 0.0367, 0.4257, 0.7096], ["O", 0.6999, 0.3438, 0.6242], ["O", 0.9444, 0.4189, 0.8125], ["O", 0.412, 0.6995, 0.7903], ["Si", 0.0975, 0.3865, 0.898], ["O", 0.4097, 0.4619, 0.7772], ["O", 0.8206, 0.1471, 0.9604], ["O", 0.7358, 0.5101, 0.908], ["O", 0.579, 0.6329, 0.8157], ["Ti", 0.8088, 0.8562, 0.8922], ["O", 0.9804, 0.4167, 0.8845], ["O", 0.3176, 0.7024, 0.9627], ["Si", 0.1219, 0.0397, 0.745], ["O", 0.1313, 0.3293, 0.8185], ["Ti", 0.9881, 0.5493, 0.6954], ["Ti", 0.2131, 0.9032, 0.6935], ["O", 0.704, 0.8182, 0.964], ["O", 0.9432, 0.6352, 0.8588], ["O", 0.8362, 0.4738, 0.6702], ["Si", 0.5596, 0.4965, 0.8323], ["O", 0.6481, 0.4362, 0.8162], ["O", 0.06, 0.9125, 0.6817], ["O", 0.6436, 0.5601, 0.861], ["O", 0.2251, 0.341, 0.9671], ["O", 0.2925, 0.6315, 0.7277], ["O", 0.197, 0.4008, 0.6229], ["O", 0.5157, 0.0434, 0.9593], ["O", 0.8306, 0.9973, 0.9145], ["O", 0.2943, 0.9195, 0.7743], ["O", 0.6609, 0.8693, 0.6281], ["O", 0.0128, 0.256, 0.9193], ["O", 0.1815, 0.3599, 0.8728], ["Si", 0.3703, 0.2434, 0.9065], ["O", 0.2017, 0.5255, 0.9154], ["Si", 0.3439, 0.7187, 0.8199], ["O", 0.706, 0.8604, 0.8625], ["O", 0.7068, 0.0872, 0.8537], ["Si", 0.9669, 0.7172, 0.9404], ["Si", 0.338, 0.9933, 0.6344], ["O", 0.1118, 0.7841, 0.9592], ["Si", 0.0388, 0.8066, 0.8568], ["O", 0.8214, 0.6228, 0.6256], ["Si", 0.0265, 0.348, 0.7975], ["Si", 0.5005, 0.0809, 0.9279], ["Si", 0.5011, 0.8329, 0.6387], ["Si", 0.6408, 0.2569, 0.7507], ["O", 0.845, 0.1356, 0.6263], ["O", 0.4759, 0.2184, 0.7558], ["O", 0.5942, 0.4788, 0.6768], ["O", 0.1398, 0.7154, 0.6878], ["Ti", 0.6973, 0.4525, 0.7038], ["O", 0.82, 0.807, 0.7097], ["O", 0.553, 0.5283, 0.962], ["O", 0.0576, 0.9117, 0.7666], ["O", 0.8105, 0.9687, 0.7542], ["O", 0.3897, 0.3987, 0.8376], ["O", 0.4749, 0.2152, 0.9259], ["Ti", 0.1607, 0.6189, 0.9417], ["Si", 0.5067, 0.6269, 0.7863], ["Si", 0.2506, 0.4159, 0.8421], ["O", 0.9411, 0.6463, 0.789], ["O", 0.9313, 0.9465, 0.6221], ["Si", 0.6146, 0.5289, 0.8936], ["O", 0.3021, 0.3879, 0.722], ["O", 0.2314, 0.2235, 0.9213], ["Ti", 0.4663, 0.5001, 0.6963], ["O", 0.3801, 0.1417, 0.6214], ["O", 0.1978, 0.8616, 0.6232], ["O", 0.8949, 0.7989, 0.9263], ["O", 0.8999, 0.1985, 0.7867], ["O", 0.4718, 0.8412, 0.8383], ["Si", 0.1906, 0.1953, 0.9534], ["O", 0.1963, 0.861, 0.8686], ["Si", 0.9439, 0.944, 0.6949], ["O", 0.2933, 0.578, 0.8385], ["O", 0.9799, 0.5046, 0.625], ["O", 0.3656, 0.9011, 0.7166], ["Si", 0.3466, 0.5062, 0.636]]}, "structure_after_r2scan": {"lattice_angstrom": [[9.567, 5.524, 0.0], [-9.567, 5.524, 0.0], [0.0, 0.0, 47.825]], "sites_fractional": [["Ga", 0.9987, 0.4977, 0.5878], ["Ga", 0.167, 0.8319, 0.5863], ["Ga", 0.9967, 0.9949, 0.5867], ["Ga", 0.1694, 0.3383, 0.5869], ["Ga", 0.3355, 0.6646, 0.5842], ["Ga", 0.3382, 0.1655, 0.5861], ["Ga", 0.5017, 0.4987, 0.5862], ["Ga", 0.6717, 0.8354, 0.5851], ["Ga", 0.5004, 0.9994, 0.5836], ["Ga", 0.6685, 0.3338, 0.5871], ["Ga", 0.8355, 0.6627, 0.5887], ["Ga", 0.8362, 0.1665, 0.5883], ["N", 0.1683, 0.6645, 0.574], ["N", 0.3343, 0.9971, 0.5714], ["N", 0.1675, 0.1662, 0.5754], ["N", 0.3366, 0.5011, 0.5715], ["N", 0.5033, 0.8328, 0.5729], ["N", 0.5023, 0.3335, 0.5731], ["N", 0.6703, 0.6682, 0.5744], ["N", 0.8333, 0.0008, 0.5722], ["N", 0.6688, 0.1652, 0.5741], ["N", 0.8347, 0.4992, 0.5721], ["N", 0.0001, 0.8302, 0.5737], ["N", 0.9999, 0.3319, 0.5739], ["Ga", 0.1658, 0.6659, 0.5327], ["Ga", 0.3329, 0.9995, 0.5315], ["Ga", 0.1667, 0.1668, 0.5333], ["Ga", 0.3337, 0.4996, 0.5317], ["Ga", 0.5007, 0.8332, 0.5317], ["Ga", 0.5009, 0.3335, 0.5325], ["Ga", 0.6679, 0.6666, 0.5329], ["Ga", 0.8335, 0.0009, 0.5321], ["Ga", 0.6682, 0.1677, 0.5328], ["Ga", 0.8337, 0.5003, 0.5325], ["Ga", 0.9993, 0.8321, 0.5329], ["Ga", 0.9996, 0.3333, 0.5331], ["N", 0.0, 0.5, 0.519], ["N", 0.1667, 0.8333, 0.519], ["N", 0.0, 0.0, 0.519], ["N", 0.1667, 0.3333, 0.519], ["N", 0.3333, 0.6667, 0.519], ["N", 0.3333, 0.1667, 0.519], ["N", 0.5, 0.5, 0.519], ["N", 0.6667, 0.8333, 0.519], ["N", 0.5, 0.0, 0.519], ["N", 0.6667, 0.3333, 0.519], ["N", 0.8333, 0.6667, 0.519], ["N", 0.8333, 0.1667, 0.519], ["Ga", 0.0, 0.5, 0.4781], ["Ga", 0.1667, 0.8333, 0.4781], ["Ga", 0.0, 0.0, 0.4781], ["Ga", 0.1667, 0.3333, 0.4781], ["Ga", 0.3333, 0.6667, 0.4781], ["Ga", 0.3333, 0.1667, 0.4781], ["Ga", 0.5, 0.5, 0.4781], ["Ga", 0.6667, 0.8333, 0.4781], ["Ga", 0.5, 0.0, 0.4781], ["Ga", 0.6667, 0.3333, 0.4781], ["Ga", 0.8333, 0.6667, 0.4781], ["Ga", 0.8333, 0.1667, 0.4781], ["N", 0.1667, 0.6667, 0.4647], ["N", 0.3333, 1.0, 0.4647], ["N", 0.1667, 0.1667, 0.4647], ["N", 0.3333, 0.5, 0.4647], ["N", 0.5, 0.8333, 0.4647], ["N", 0.5, 0.3333, 0.4647], ["N", 0.6667, 0.6667, 0.4647], ["N", 0.8333, 1.0, 0.4647], ["N", 0.6667, 0.1667, 0.4647], ["N", 0.8333, 0.5, 0.4647], ["N", 0.0, 0.8333, 0.4647], ["N", 1.0, 0.3333, 0.4647], ["Ga", 0.1667, 0.6667, 0.4238], ["Ga", 0.3333, 1.0, 0.4238], ["Ga", 0.1667, 0.1667, 0.4238], ["Ga", 0.3333, 0.5, 0.4238], ["Ga", 0.5, 0.8333, 0.4238], ["Ga", 0.5, 0.3333, 0.4238], ["Ga", 0.6667, 0.6667, 0.4238], ["Ga", 0.8333, 1.0, 0.4238], ["Ga", 0.6667, 0.1667, 0.4238], ["Ga", 0.8333, 0.5, 0.4238], ["Ga", 0.0, 0.8333, 0.4238], ["Ga", 1.0, 0.3333, 0.4238], ["N", 0.0, 0.5, 0.4104], ["N", 0.1667, 0.8333, 0.4104], ["N", 0.0, 0.0, 0.4104], ["N", 0.1667, 0.3333, 0.4104], ["N", 0.3333, 0.6667, 0.4104], ["N", 0.3333, 0.1667, 0.4104], ["N", 0.5, 0.5, 0.4104], ["N", 0.6667, 0.8333, 0.4104], ["N", 0.5, 0.0, 0.4104], ["N", 0.6667, 0.3333, 0.4104], ["N", 0.8333, 0.6667, 0.4104], ["N", 0.8333, 0.1667, 0.4104], ["Ga", 0.0, 0.5, 0.3695], ["Ga", 0.1667, 0.8333, 0.3695], ["Ga", 0.0, 0.0, 0.3695], ["Ga", 0.1667, 0.3333, 0.3695], ["Ga", 0.3333, 0.6667, 0.3695], ["Ga", 0.3333, 0.1667, 0.3695], ["Ga", 0.5, 0.5, 0.3695], ["Ga", 0.6667, 0.8333, 0.3695], ["Ga", 0.5, 0.0, 0.3695], ["Ga", 0.6667, 0.3333, 0.3695], ["Ga", 0.8333, 0.6667, 0.3695], ["Ga", 0.8333, 0.1667, 0.3695], ["N", 0.1667, 0.6667, 0.3561], ["N", 0.3333, 1.0, 0.3561], ["N", 0.1667, 0.1667, 0.3561], ["N", 0.3333, 0.5, 0.3561], ["N", 0.5, 0.8333, 0.3561], ["N", 0.5, 0.3333, 0.3561], ["N", 0.6667, 0.6667, 0.3561], ["N", 0.8333, 1.0, 0.3561], ["N", 0.6667, 0.1667, 0.3561], ["N", 0.8333, 0.5, 0.3561], ["N", 0.0, 0.8333, 0.3561], ["N", 1.0, 0.3333, 0.3561], ["H", 0.3333, 1.0, 0.3347], ["H", 0.1667, 0.1667, 0.3347], ["H", 0.3333, 0.5, 0.3347], ["H", 0.5, 0.8333, 0.3347], ["H", 0.6667, 0.6667, 0.3347], ["H", 0.6667, 0.1667, 0.3347], ["H", 0.8333, 0.5, 0.3347], ["H", 0.0, 0.8333, 0.3347], ["H", 1.0, 0.3333, 0.3347], ["Ga", 0.0036, 0.4988, 0.0009], ["Ga", 0.161, 0.8308, 0.9971], ["Ga", 0.9996, 0.0091, 0.0001], ["Ga", 0.1713, 0.3398, 0.0028], ["Ga", 0.3317, 0.6733, 0.9992], ["Ga", 0.3253, 0.159, 0.0018], ["Ga", 0.4989, 0.5029, 0.9987], ["Ga", 0.668, 0.8328, 0.0009], ["Ga", 0.4988, 0.0023, 0.9965], ["Ga", 0.6645, 0.333, 0.0057], ["Ga", 0.8329, 0.6652, 0.0021], ["Ga", 0.8332, 0.1671, 0.9984], ["N", 0.1635, 0.6697, 0.0141], ["N", 0.3306, 0.9932, 0.0125], ["N", 0.1634, 0.1676, 0.0158], ["N", 0.3387, 0.5104, 0.0137], ["N", 0.503, 0.8394, 0.012], ["N", 0.4953, 0.3314, 0.0126], ["N", 0.667, 0.6648, 0.0147], ["N", 0.8327, 0.0023, 0.0135], ["N", 0.6661, 0.1665, 0.0127], ["N", 0.8342, 0.4979, 0.014], ["N", 0.999, 0.8392, 0.012], ["N", 0.9984, 0.3304, 0.0138], ["Ga", 0.1669, 0.6678, 0.0541], ["Ga", 0.3328, 0.9974, 0.0534], ["Ga", 0.1655, 0.1663, 0.0554], ["Ga", 0.3348, 0.5025, 0.0542], ["Ga", 0.5001, 0.8343, 0.0533], ["Ga", 0.4979, 0.3336, 0.0545], ["Ga", 0.6663, 0.6665, 0.0546], ["Ga", 0.8338, 0.0005, 0.0541], ["Ga", 0.6665, 0.1644, 0.0542], ["Ga", 0.835, 0.5007, 0.0551], ["Ga", 0.0014, 0.8354, 0.0537], ["Ga", 0.9994, 0.3323, 0.0543], ["N", 0.0, 0.5, 0.0677], ["N", 0.1667, 0.8333, 0.0677], ["N", 0.0, 0.0, 0.0677], ["N", 0.1667, 0.3333, 0.0677], ["N", 0.3333, 0.6667, 0.0677], ["N", 0.3333, 0.1667, 0.0677], ["N", 0.5, 0.5, 0.0677], ["N", 0.6667, 0.8333, 0.0677], ["N", 0.5, 0.0, 0.0677], ["N", 0.6667, 0.3333, 0.0677], ["N", 0.8333, 0.6667, 0.0677], ["N", 0.8333, 0.1667, 0.0677], ["Ga", 0.0, 0.5, 0.1086], ["Ga", 0.1667, 0.8333, 0.1086], ["Ga", 0.0, 0.0, 0.1086], ["Ga", 0.1667, 0.3333, 0.1086], ["Ga", 0.3333, 0.6667, 0.1086], ["Ga", 0.3333, 0.1667, 0.1086], ["Ga", 0.5, 0.5, 0.1086], ["Ga", 0.6667, 0.8333, 0.1086], ["Ga", 0.5, 0.0, 0.1086], ["Ga", 0.6667, 0.3333, 0.1086], ["Ga", 0.8333, 0.6667, 0.1086], ["Ga", 0.8333, 0.1667, 0.1086], ["N", 0.1667, 0.6667, 0.122], ["N", 0.3333, 1.0, 0.122], ["N", 0.1667, 0.1667, 0.122], ["N", 0.3333, 0.5, 0.122], ["N", 0.5, 0.8333, 0.122], ["N", 0.5, 0.3333, 0.122], ["N", 0.6667, 0.6667, 0.122], ["N", 0.8333, 1.0, 0.122], ["N", 0.6667, 0.1667, 0.122], ["N", 0.8333, 0.5, 0.122], ["N", 0.0, 0.8333, 0.122], ["N", 1.0, 0.3333, 0.122], ["Ga", 0.1667, 0.6667, 0.1629], ["Ga", 0.3333, 1.0, 0.1629], ["Ga", 0.1667, 0.1667, 0.1629], ["Ga", 0.3333, 0.5, 0.1629], ["Ga", 0.5, 0.8333, 0.1629], ["Ga", 0.5, 0.3333, 0.1629], ["Ga", 0.6667, 0.6667, 0.1629], ["Ga", 0.8333, 1.0, 0.1629], ["Ga", 0.6667, 0.1667, 0.1629], ["Ga", 0.8333, 0.5, 0.1629], ["Ga", 0.0, 0.8333, 0.1629], ["Ga", 1.0, 0.3333, 0.1629], ["N", 0.0, 0.5, 0.1763], ["N", 0.1667, 0.8333, 0.1763], ["N", 0.0, 0.0, 0.1763], ["N", 0.1667, 0.3333, 0.1763], ["N", 0.3333, 0.6667, 0.1763], ["N", 0.3333, 0.1667, 0.1763], ["N", 0.5, 0.5, 0.1763], ["N", 0.6667, 0.8333, 0.1763], ["N", 0.5, 0.0, 0.1763], ["N", 0.6667, 0.3333, 0.1763], ["N", 0.8333, 0.6667, 0.1763], ["N", 0.8333, 0.1667, 0.1763], ["Ga", 0.0, 0.5, 0.2172], ["Ga", 0.1667, 0.8333, 0.2172], ["Ga", 0.0, 0.0, 0.2172], ["Ga", 0.1667, 0.3333, 0.2172], ["Ga", 0.3333, 0.6667, 0.2172], ["Ga", 0.3333, 0.1667, 0.2172], ["Ga", 0.5, 0.5, 0.2172], ["Ga", 0.6667, 0.8333, 0.2172], ["Ga", 0.5, 0.0, 0.2172], ["Ga", 0.6667, 0.3333, 0.2172], ["Ga", 0.8333, 0.6667, 0.2172], ["Ga", 0.8333, 0.1667, 0.2172], ["N", 0.1667, 0.6667, 0.2306], ["N", 0.3333, 1.0, 0.2306], ["N", 0.1667, 0.1667, 0.2306], ["N", 0.3333, 0.5, 0.2306], ["N", 0.5, 0.8333, 0.2306], ["N", 0.5, 0.3333, 0.2306], ["N", 0.6667, 0.6667, 0.2306], ["N", 0.8333, 1.0, 0.2306], ["N", 0.6667, 0.1667, 0.2306], ["N", 0.8333, 0.5, 0.2306], ["N", 0.0, 0.8333, 0.2306], ["N", 1.0, 0.3333, 0.2306], ["H", 0.3333, 1.0, 0.2519], ["H", 0.1667, 0.1667, 0.2519], ["H", 0.3333, 0.5, 0.2519], ["H", 0.5, 0.8333, 0.2519], ["H", 0.6667, 0.6667, 0.2519], ["H", 0.6667, 0.1667, 0.2519], ["H", 0.8333, 0.5, 0.2519], ["H", 0.0, 0.8333, 0.2519], ["H", 1.0, 0.3333, 0.2519], ["Ti", 0.3804, 0.3345, 0.7521], ["O", 0.483, 0.8318, 0.6715], ["Si", 0.3259, 0.9987, 0.8804], ["O", 0.1102, 0.434, 0.7702], ["O", 0.2095, 0.1867, 0.7613], ["Ti", 0.6934, 0.8062, 0.7348], ["O", 0.3866, 0.6794, 0.625], ["Ti", 0.8156, 0.4731, 0.8013], ["O", 0.8613, 0.5646, 0.7192], ["O", 0.9994, 0.6277, 0.9185], ["O", 0.0275, 0.4905, 0.9636], ["Ti", 0.3901, 0.0093, 0.7484], ["O", 0.0548, 0.8642, 0.8251], ["O", 0.2551, 0.1101, 0.9668], ["O", 0.4711, 0.0711, 0.863], ["Si", 0.6359, 0.9291, 0.8413], ["O", 0.6358, 0.6794, 0.9074], ["O", 0.5464, 0.4391, 0.7279], ["O", 0.3435, 0.5085, 0.6696], ["O", 0.2983, 0.1299, 0.8817], ["O", 0.6289, 0.122, 0.9076], ["O", 0.0257, 0.0574, 0.7209], ["Ti", 0.1738, 0.4575, 0.7345], ["O", 0.0114, 0.0814, 0.9578], ["Si", 0.9039, 0.1192, 0.9374], ["O", 0.3582, 0.9574, 0.9114], ["O", 0.87, 0.0033, 0.6719], ["O", 0.3439, 0.0009, 0.6683], ["Ti", 0.7422, 0.0451, 0.7769], ["O", 0.5803, 0.8873, 0.7317], ["Si", 0.8292, 0.4858, 0.6358], ["Ti", 0.4387, 0.7815, 0.7094], ["Ti", 0.8637, 0.4917, 0.8851], ["O", 0.9543, 0.8761, 0.8735], ["O", 0.4687, 0.9542, 0.6246], ["O", 0.6066, 0.0977, 0.7605], ["Si", 0.6333, 0.1571, 0.8739], ["O", 0.2395, 0.0224, 0.7273], ["O", 0.4741, 0.4976, 0.6235], ["Ti", 0.6928, 0.6774, 0.9457], ["O", 0.6214, 0.6861, 0.7633], ["O", 0.7524, 0.3751, 0.7689], ["O", 0.6883, 0.9471, 0.8089], ["O", 0.4517, 0.4066, 0.8979], ["Si", 0.8389, 0.001, 0.6386], ["Ti", 0.1006, 0.8072, 0.7939], ["O", 0.208, 0.7376, 0.813], ["O", 0.8324, 0.6338, 0.9637], ["O", 0.5399, 0.6745, 0.7077], ["O", 0.6587, 0.2763, 0.7176], ["O", 0.7137, 0.3257, 0.8699], ["O", 0.0339, 0.4297, 0.7111], ["O", 0.6961, 0.3437, 0.6244], ["O", 0.9364, 0.4154, 0.8131], ["O", 0.4082, 0.6999, 0.7906], ["Si", 0.092, 0.3853, 0.898], ["O", 0.4018, 0.4598, 0.7779], ["O", 0.817, 0.1475, 0.9607], ["O", 0.7297, 0.5106, 0.9085], ["O", 0.5736, 0.6311, 0.8159], ["Ti", 0.8031, 0.8571, 0.8918], ["O", 0.9755, 0.4171, 0.8848], ["O", 0.3115, 0.7028, 0.9627], ["Si", 0.1175, 0.0376, 0.7456], ["O", 0.1241, 0.3268, 0.8189], ["Ti", 0.9801, 0.5481, 0.6963], ["Ti", 0.2111, 0.9046, 0.694], ["O", 0.701, 0.819, 0.964], ["O", 0.9375, 0.636, 0.8595], ["O", 0.8308, 0.4707, 0.6705], ["Si", 0.5533, 0.4941, 0.8323], ["O", 0.6409, 0.4329, 0.8163], ["O", 0.0629, 0.9214, 0.6818], ["O", 0.6378, 0.558, 0.8611], ["O", 0.2195, 0.3384, 0.9669], ["O", 0.2947, 0.6353, 0.7291], ["O", 0.197, 0.4024, 0.6229], ["O", 0.5096, 0.0455, 0.9596], ["O", 0.822, 0.9953, 0.9148], ["O", 0.2895, 0.9142, 0.775], ["O", 0.6617, 0.8724, 0.6285], ["O", 0.0072, 0.2543, 0.9192], ["O", 0.1758, 0.3582, 0.873], ["Si", 0.3647, 0.2442, 0.9064], ["O", 0.1971, 0.5228, 0.9158], ["Si", 0.3389, 0.717, 0.8202], ["O", 0.6995, 0.8586, 0.8623], ["O", 0.7011, 0.0864, 0.8544], ["Si", 0.9628, 0.7177, 0.9403], ["Si", 0.337, 0.9922, 0.635], ["O", 0.1071, 0.7851, 0.9593], ["Si", 0.0333, 0.807, 0.8569], ["O", 0.8222, 0.6232, 0.6259], ["Si", 0.0212, 0.3481, 0.7978], ["Si", 0.4942, 0.0817, 0.9281], ["Si", 0.5019, 0.8347, 0.639], ["Si", 0.6335, 0.2524, 0.7511], ["O", 0.8451, 0.1384, 0.6261], ["O", 0.47, 0.2156, 0.7567], ["O", 0.5827, 0.4711, 0.6771], ["O", 0.1313, 0.7153, 0.6896], ["Ti", 0.687, 0.4447, 0.7039], ["O", 0.8195, 0.81, 0.7092], ["O", 0.5503, 0.528, 0.962], ["O", 0.0524, 0.9076, 0.7667], ["O", 0.8094, 0.9629, 0.7557], ["O", 0.3838, 0.3962, 0.838], ["O", 0.4686, 0.216, 0.926], ["Ti", 0.1558, 0.6181, 0.9414], ["Si", 0.501, 0.6253, 0.7866], ["Si", 0.2448, 0.4135, 0.8422], ["O", 0.9352, 0.6422, 0.7891], ["O", 0.9329, 0.951, 0.6225], ["Si", 0.6091, 0.5292, 0.8936], ["O", 0.2955, 0.3869, 0.7229], ["O", 0.2245, 0.2204, 0.9212], ["Ti", 0.4581, 0.4966, 0.6968], ["O", 0.3746, 0.1397, 0.6221], ["O", 0.1978, 0.8589, 0.6238], ["O", 0.8902, 0.7981, 0.9262], ["O", 0.8977, 0.1998, 0.7857], ["O", 0.466, 0.8402, 0.8386], ["Si", 0.1845, 0.1927, 0.9531], ["O", 0.19, 0.8614, 0.8691], ["Si", 0.9441, 0.9491, 0.6949], ["O", 0.289, 0.5759, 0.8386], ["O", 0.9765, 0.5008, 0.6253], ["O", 0.363, 0.8995, 0.7172], ["Si", 0.346, 0.5081, 0.6362]]}, "definitions": "The barrier for holes is the channel's valence edge less the insulator's, and that for electrons is the insulator's conduction edge less the channel's. By our own rule, the glass's valence edge passes over one filled level for every 20 anions, which in oxides usually puts it 0.2 to 0.7 eV under the highest, and with nitrogen can put it further. Its conduction edge passes over up to as many empty levels that are spread over fewer than ten atoms.", "run_times": ["r²SCAN and HSE06 on the channel's crystal (4 atoms): 11 s on 16 vCPUs (Intel Xeon).", "melt, quench and vibrations of the glass with PET-MAD, 6 runs (111 atoms): 844 to 1,694 s each on 4 vCPUs (AMD EPYC, Intel Xeon).", "r²SCAN relaxation of the glass in the DFT code, 6 runs (111 atoms): 128 to 650 s each on 16 vCPUs (AMD EPYC).", "levels of the glass in the DFT code, once with HSE06 and twice with dielectric-dependent PBE0, 6 runs (111 atoms): 292 to 588 s each on 16 vCPUs (AMD EPYC, Intel Xeon).", "melt and quench of the insulator on the channel with PET-MAD, 10 runs (297 atoms): 1,269 to 1,766 s each on 16 vCPUs (AMD EPYC).", "r²SCAN relaxation of the stack in the DFT code, 10 runs (387 atoms): 393 to 1,180 s each on 16 vCPUs (AMD EPYC, Intel Xeon)."]}